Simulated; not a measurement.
{"formula": "FeSc2NpO8", "space_group": "Cmmm", "property": "magnetic ordering temperature, exchange couplings and magnons", "method": {"name": "r²SCAN+U (U = 2.5 eV on Fe and 1 eV on Np) fit to collinear orders' energies, with a classical Monte Carlo", "program": "The DFT code and UppASD 6.0.2", "known_error": "On oxides and fluorides with a U it was mostly too low, and came within a quarter of the measured ordering temperature for 7 of 9 in our first test but only 1 of 11 in a second, where it gave 0.1 to 2 times the measured one, and it was far too high for a ferromagnetic iodide."}, "notes": ["These values belong to the calculated collinear order, which may well not be the real one, and another order would have others.", "The couplings are from the energies of collinear orders, with the relaxed crystal held. 10 runs were made, in cells of up to 24 atoms. The k-meshes have 32 to 36 points.", "They are fitted to E = −Σ J e·e over pairs of unit vectors, so a positive J favours parallel spins. There are 5 couplings, out to 9.2 Å, which take in those of longer bonds. The fit has no separate term for one bond within that reach, at 6.87 Å, so its coupling is either missing or taken in by others. They have as many terms as there are energies, so nothing tests the fit.", "The model leaves out anisotropy, which can hold a collinear order against a small gain.", "The Curie–Weiss temperature is much rougher than an ordering temperature, and can have the wrong sign where couplings compete.", "A coupling's neighbours are the number of such pairs that an atom of its first site has, on average.", "With the same couplings, quantum spins S would have mean-field and Curie–Weiss temperatures (S + 1)/S times as large as these classical ones.", "With a U the couplings and magnons may still be too strong. Classical spins order too low, which can hide that in the temperature.", "The values leave out spin–orbit coupling.", "The remaining notes are on the crystal's structure and ground state.", "In our tests on oxides, the gap in r²SCAN with a U missed measured ones by 0.5 eV on average, and was about as often too wide as too narrow.", "With spin–orbit coupling a gap in r²SCAN+U is usually too narrow, so it needn't be nearer the real one than the gap without.", "r²SCAN+U can choose the wrong magnetic order, or give one to a crystal that really has none."], "caution": "Some of these results are doubtful; see the notes after them.", "values": {"neel_temperature_K": 9.4, "mean_field_temperature_K": 27, "curie_weiss_temperature_K": -5.0, "model_keeps_the_order": false, "magnon_bandwidth_meV": null, "mean_spins_with_what_they_induce_μB": {"Fe": 5.0}, "chief_couplings": [{"pair": "Fe–Fe", "distance_Å": 4.77, "neighbours": 4, "spins": "half opposed", "J_meV": -0.01}, {"pair": "Fe–Fe", "distance_Å": 6.44, "neighbours": 2, "spins": "parallel", "J_meV": 1.63}, {"pair": "Fe–Fe", "distance_Å": 6.61, "neighbours": 2, "spins": "opposed", "J_meV": -1.88}, {"pair": "Fe–Fe", "distance_Å": 8.01, "neighbours": 8, "spins": "half opposed", "J_meV": -0.09}, {"pair": "Fe–Fe", "distance_Å": 9.23, "neighbours": 4, "spins": "opposed", "J_meV": -0.01}]}, "structure": {"cell": {"a": 6.608, "b": 6.871, "c": 6.443}, "sites": [["Fe", "2a", 0, 0, 0], ["Sc", "4l", 0, 0.5, 0.2316], ["Np", "2d", 0, 0, 0.5], ["O", "4g", 0.2947, 0, 0], ["O", "4h", 0.2997, 0, 0.5], ["O", "8n", 0, 0.1889, 0.2581]], "relaxed_in": "r²SCAN+U (U = 2.5 eV on Fe and 1 eV on Np)", "starting_structure": "a calculated one from the Alexandria database"}, "ground_state": {"method": "r²SCAN+U", "program": "dft", "energy_above_hull_meV_per_atom": 110, "magnetic_order": "antiferromagnetic"}, "notes_on_the_results": {"notes": ["All of one atom's couplings add up to: Fe +7.07 meV. In such a sum each counts as positive where it favours this order. In the model, parallel spins lie 4.2 meV per spin above this order, with the structure held.", "Cooled in UppASD, the model ends in a spiral or canted state, 0.01 meV per spin below this order. That gain is 0.2% of the cooled state's energy. In that state the Fe–Fe pairs at 8.01 Å that are parallel in this order have a mean cosine of +0.17, and the Fe–Fe pairs at 8.01 Å that are opposed in this order have a mean cosine of −0.31.", "In a classical Monte Carlo (UppASD) the cooled state orders at 9.4 K, against 27 K in mean field. That state isn't the collinear order that was calculated, but is nearly level with it and has no net moment either, so its temperatures are taken for the crystal's. In one direction its order has next to no stiffness, since its layers or chains are hardly coupled or since couplings cancel, and a lone layer or chain of such spins never quite orders. So the Monte Carlo's figure is only an estimate: the temperature at which the order spreads across the finite sample that was simulated, or across one of its layers. Whether and where the real crystal orders would depend on its anisotropy and on quantum fluctuations, which are left out."]}, "run_times": {"this_property": ["r²SCAN+U single point, 10 runs (24 atoms, spin-polarised): from 26 s (32 k-points) to 47 s (36 k-points) on 4 vCPUs (Intel Xeon), summing to 6.0 min.", "UppASD, classical Heisenberg Monte Carlo temperature scan with the model's ground state, 2 runs (2 spins and 20 couplings per cell, supercells of some thousands of spins): 97 s to 24 min each on 16 vCPUs (AMD EPYC).", "Together these used 7.2 vCPU-hours."]}}